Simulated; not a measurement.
{"formula": "TiO2", "space_group": "Pbcn", "property": "surface energy and band edges", "of": {"face": "(0 1 0)", "termination": "2 O, with Ti at 0.32 Å beneath it as cut"}, "method": {"name": "r²SCAN on a slab, with HSE06 for the band edges that are marked so", "program": "dft", "known_error": "In our tests on ten faces, ionisation energies were on average 0.4 eV off in HSE06 and 0.8 in r²SCAN, and up to 1.1 and 1.7 too low (MgO), and seven faces' affinities 0.3 and 0.4 eV off on average, and up to 0.9 and 1.2; the surface energy is untested."}, "notes": ["The cut breaks 18.0 Ti–O (2.10 Å) bonds per nm², for the two new faces together.", "The slab is bare and stoichiometric. A learned potential (PET-OMat) chose its cut and starting positions, from which r²SCAN relaxed it, with its middle held. A reconstruction may have been missed.", "The remaining notes are on the crystal's structure and ground state.", "A real form can lie above another if it is made at high pressure or temperature. DFT can also misrank two forms, as r²SCAN puts rutile above anatase, and hcp Co above bcc.", "In a wide-gap oxide of Ti, V, Nb, Ta, Mo or W, the gap in r²SCAN is typically 0 to 15% below the measured edge of absorption, by our tests."], "values": {"surface_energy_J_per_m2": 1.12, "ionisation_energy_eV": 7.45, "electron_affinity_eV": 4.4, "ionisation_energy_hse06_eV": 8.15, "electron_affinity_hse06_eV": 3.96, "gap_at_face_eV": 3.05, "tensile_surface_stress_averaged_over_directions_N_per_m": 2.0, "outer_atoms_move_out_from_slab_middle_A": {"O": 0.04}}, "measured": ["Measured on TiO2 (phase not stated): electron affinity 4 eV.", "Measured on TiO2 (rutile, P42/mnm): electron affinity 4 eV.", "Measured on TiO2 (phase not stated): ionisation energy 7.3 eV.", "Measured on TiO2 (rutile, P42/mnm): mean surface energy 2.2 J/m² (anhydrous surface).", "Measured on TiO2 (rutile, P42/mnm): mean surface energy 2.2 J/m² (calorimetry)."], "structure": {"cell": {"a": 4.545, "b": 5.513, "c": 4.894}, "sites": [["Ti", "4c", 0, 0.1757, 0.25], ["O", "8d", 0.2289, 0.1182, 0.5808]], "relaxed_in": "r²SCAN", "starting_structure": "a measured one from the Crystallography Open Database", "slab": {"atoms": 36, "thickness_A": 16.5, "surface_cell": {"a": 4.55, "b": 4.89, "gamma": 90.0}}}, "ground_state": {"method": "r²SCAN", "program": "dft", "energy_above_hull_meV_per_atom": 8, "magnetic_order": "none"}, "notes_on_the_results": {"notes": ["The remaining notes are on the crystal's structure and ground state.", "The crystal lies 8 meV per atom above another structure of this formula, a measured one (COD 7206075) in space group I4_1/amd."]}, "run_times": {"this_property": ["The learned potential PET-OMat, first guess at the structure, which DFT may not use (12 atoms): 9 s on 4 vCPUs (AMD EPYC).", "The learned potential PET-OMat, screening and relaxations of candidate slabs, 4 runs (at most 128 atoms): from 47 s (1 face) to 9.0 min (14 faces) on 16 vCPUs, summing to 12 min.", "r²SCAN relaxation in a fixed cell, 8 runs (cell with vacuum): from 9 s (24 atoms, 16 k-points, 4 steps) to 21 s (60 atoms, 12 k-points, 10 steps) on 16 vCPUs (AMD EPYC), summing to 1.8 min.", "r²SCAN single point, 10 runs: from 4 s (12 atoms, 5×5×5 k-mesh) to 18 s (36 atoms, 15 k-points, cell with vacuum) on 4 vCPUs, summing to 2.0 min.", "r²SCAN single point, 5 runs (cell with vacuum): from 10 s (36 atoms, 25 k-points) to 16 s (60 atoms, 20 k-points) on 16 vCPUs (AMD EPYC), summing to 64 s.", "r²SCAN single point with band energies, 4 runs (cell with vacuum): from 18 s (36 atoms, 25 k-points, bands at 38 k-points) to 32 s (60 atoms, 20 k-points, bands at 28 k-points) on 16 vCPUs (AMD EPYC), summing to 96 s.", "r²SCAN single point with band energies (12 atoms, 54 k-points, bands at 1 k-point): 4 s on 4 vCPUs (AMD EPYC).", "HSE06 single point with band energies (12 atoms, 54 k-points, bands at 4 k-points): 10 s on 16 vCPUs (AMD EPYC).", "HSE06 single point, 4 runs (cell with vacuum): from 67 s (24 atoms, 9 k-points) to 3.8 min (36 atoms, 6 k-points) on 16 vCPUs (AMD EPYC), summing to 9.8 min.", "Together these used 7.2 vCPU-hours.", "These runs were for 4 cuts of its faces together."]}}